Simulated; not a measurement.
{"formula": "U2Pd2Sn", "space_group": "P4/mbm", "property": "Bader charges", "method": {"name": "r²SCAN, with Bader's analysis of the density", "program": "our DFT code", "known_error": "In our tests on over 100 crystals, our DFT code's and VASP's mean charges of an element differed by 0.01 e in the median, and by about 0.3 e at most, in perchlorates, where our DFT code's match a calculation with all the electrons."}, "notes": ["Sites are numbered by element in the order of the structure's list, and are given only where an element's atoms differ by 0.05 e or more.", "A range is over the atoms of one site, which the magnetic order or its distortion makes unlike.", "A Bader charge is not an oxidation state: in a salt it's usually smaller, and in an alloy it also counts how the atoms share the space.", "Our own script averages the atoms' charges, and gives any maximum of the density on a bond between two like atoms of a non-metal or metalloid to those atoms.", "Electrons between the atoms, as in an electride, count as an atom's unless the density has a maximum there.", "The values leave out spin–orbit coupling.", "The remaining notes are on the crystal's structure and ground state.", "A partly filled 5f shell has several states in r²SCAN, and a calculation can end in one that is up to 0.1 eV per atom above the lowest, with another gap and another ranking of the magnetic orders. In our tests, r²SCAN's volumes for metals with moments on uranium ran from 4% too small to 7% too large.", "DFT can miss strong correlation in the 5f bands of uranium, so the real states at the Fermi level may be quite different.", "r²SCAN can give a metal moments that are too large, or that the real one lacks, and can choose the wrong order."], "caution": "The crystal's structure or ground state is in some doubt; see the notes after the results.", "structure": {"cell": {"a": 7.769, "c": 3.777}, "sites": [["U", "4g", 0.1781, 0.6781, 0], ["Pd", "4h", 0.3743, 0.8743, 0.5], ["Sn", "2b", 0, 0, 0.5]], "relaxed_in": "r²SCAN", "starting_structure": "a calculated one from the Materials Project"}, "values": {"mean_charges_e": {"U": 1.45, "Pd": -1.16, "Sn": -0.58}, "charges_of_unlike_sites_e": {"Sn": {"from": -0.61, "to": -0.55}}, "mean_basin_volumes_Å3": {"U": 21.7, "Pd": 21.6, "Sn": 27.3}}, "ground_state": {"method": "r²SCAN", "program": "our DFT code", "energy_above_hull_meV_per_atom": 27, "magnetic_order": "antiferromagnetic"}, "notes_on_the_results": {"notes": ["The remaining notes are on the crystal's structure and ground state.", "The ground state's moments on uranium are the spins alone, without the orbital moments that spin–orbit coupling brings. The real moments on uranium, and their order, may be quite different, and in many such metals they vanish.", "In its magnetic order, a distortion shifts atoms by up to 0.01 Å, which is averaged out in the structure that is given."]}, "run_times": {"this_property": ["Our DFT code, r²SCAN single point with Bader charges (20 atoms, 256 k-points, spin-polarised): 3.0 min on 16 vCPUs (AMD EPYC)."]}}